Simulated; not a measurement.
{"formula": "BiNiTeO6", "space_group": "P-31c", "property": "phonon spectrum", "method": {"name": "harmonic phonons by finite displacements in r²SCAN+U", "program": "Our DFT code for the forces and phonopy 4.13 for the interpolation, with our own scripts for the force constants and sums", "known_error": "In our tests of r²SCAN, 11 of 136 crystals with a measured structure had an imaginary mode, and in 7 crystals whose lowest mode was at 20i to 73i cm⁻¹, VASP's lay within 9 cm⁻¹ of it."}, "notes": ["The force constants are from frozen waves at 8 distinct wavevectors, on a superlattice that is at least 19 Å across.", "The k-mesh stands for a supercell 39 Å across, and not the 48 or more that we aim at in a metal, to keep within our limits on one calculation's memory and time.", "The electrons are smeared by 0.15 eV, which weakens any anomaly that comes from the Fermi surface.", "The zone's boundary is listed only where a wave doubles the cell.", "r²SCAN can invent an imaginary mode in a magnetic metal: in our test it gave a stable ferromagnet (hcp Co) a large one, in two programs.", "The k-points can move a metal's low modes far: in our tests a denser mesh raised one by half in one metal, and made a large imaginary one real in another.", "The spectrum is that of this magnetic state, and weak moments that the real metal lacks could hide an instability.", "The dispersion's lines are in the reciprocal axes of the conventional cell, and run from Γ up to the wave that doubles the primitive cell. A point with * is interpolated, which is least sure for the lowest branches, and can make a real mode imaginary.", "A negative frequency is an imaginary one.", "The vibrations are calculated without spin–orbit coupling, which can shift them with such heavy atoms.", "The remaining notes are on the crystal's structure and ground state.", "r²SCAN+U can choose the wrong magnetic order, or give one to a crystal that really has none."], "caution": "Some of these results are doubtful; see the notes after them.", "values": {"has_imaginary_modes": true, "most_imaginary_frequency_cm-1": -207, "most_imaginary_at": "Γ", "highest_frequency_cm-1": 677, "optical_frequencies_at_gamma_cm-1": [-207, -207, 64, 85, 85, 104, 104, 117, 125, 125, 131, 155, 155, 195, 199, 205, 205, 228, 246, 246, 285, 289, 319, 319, 324, 324, 335, 364, 364, 382, 394, 394, 443, 443, 460, 461, 469, 469, 506, 531, 531, 564, 564, 579, 583, 620, 620, 655, 656, 656, 661], "frequencies_at_zone_boundary_cm-1": {"M": [-109, -85, 31, 66, 80, 88, 90, 92, 105, 118, 124, 135, 154, 169, 176, 188, 198, 208, 213, 228, 239, 244, 245, 289, 292, 294, 296, 299, 331, 337, 338, 362, 370, 391, 395, 418, 448, 459, 468, 476, 482, 500, 532, 548, 556, 569, 574, 582, 616, 624, 647, 652, 661, 677], "A": [-78, -78, -78, -78, 61, 61, 61, 61, 64, 64, 120, 120, 122, 122, 122, 122, 198, 198, 227, 227, 227, 227, 244, 244, 321, 321, 321, 321, 322, 322, 377, 377, 377, 377, 409, 409, 459, 459, 459, 459, 497, 497, 543, 543, 543, 543, 583, 583, 642, 642, 642, 642, 657, 657], "L": [41, 41, 68, 68, 73, 73, 89, 89, 99, 99, 129, 129, 160, 160, 178, 178, 193, 193, 230, 230, 242, 242, 271, 271, 289, 289, 306, 306, 335, 335, 343, 343, 382, 382, 405, 405, 464, 464, 469, 469, 486, 486, 542, 542, 559, 559, 578, 578, 634, 634, 640, 640, 670, 670]}, "dispersion_cm-1": {"(ζ, 0, 0)": {"ζ = 0": [-207, -207, 0, 0, 0, 64, 85, 85, 104, 104, 117, 125, 125, 131, 155, 155, 195, 199, 205, 205, 228, 246, 246, 285, 289, 319, 319, 324, 324, 335, 364, 364, 382, 394, 394, 443, 443, 460, 461, 469, 469, 506, 531, 531, 564, 564, 579, 583, 620, 620, 655, 656, 656, 661], "ζ = 1/4": [-113, -110, -63, 54, 69, 72, 75, 83, 100, 106, 116, 118, 122, 129, 155, 166, 193, 201, 216, 235, 245, 252, 272, 290, 292, 299, 300, 313, 316, 316, 360, 373, 381, 385, 395, 411, 450, 466, 466, 477, 480, 493, 542, 542, 548, 558, 576, 585, 625, 638, 643, 646, 661, 669], "ζ = 1/2": [-109, -85, 31, 66, 80, 88, 90, 92, 105, 118, 124, 135, 154, 169, 176, 188, 198, 208, 213, 228, 239, 244, 245, 289, 292, 294, 296, 299, 331, 337, 338, 362, 370, 391, 395, 418, 448, 459, 468, 476, 482, 500, 532, 548, 556, 569, 574, 582, 616, 624, 647, 652, 661, 677]}, "(ζ, ζ, 0)": {"ζ = 0": [-207, -207, 0, 0, 0, 64, 85, 85, 104, 104, 117, 125, 125, 131, 155, 155, 195, 199, 205, 205, 228, 246, 246, 285, 289, 319, 319, 324, 324, 335, 364, 364, 382, 394, 394, 443, 443, 460, 461, 469, 469, 506, 531, 531, 564, 564, 579, 583, 620, 620, 655, 656, 656, 661], "ζ = 1/3*": [-50, -50, 64, 64, 71, 80, 88, 88, 90, 128, 128, 135, 135, 137, 155, 172, 204, 204, 229, 230, 230, 238, 269, 269, 279, 279, 310, 310, 340, 343, 367, 367, 374, 385, 390, 390, 461, 461, 463, 480, 487, 487, 540, 550, 559, 559, 579, 579, 631, 634, 634, 643, 671, 671], "ζ = 1/2": [-109, -85, 31, 66, 80, 88, 90, 92, 105, 118, 124, 135, 154, 169, 176, 188, 198, 208, 213, 228, 239, 244, 245, 289, 292, 294, 296, 299, 331, 337, 338, 362, 370, 391, 395, 418, 448, 459, 468, 476, 482, 500, 532, 548, 556, 569, 574, 582, 616, 624, 647, 652, 661, 677]}, "(0, 0, ζ)": {"ζ = 0": [-207, -207, 0, 0, 0, 64, 85, 85, 104, 104, 117, 125, 125, 131, 155, 155, 195, 199, 205, 205, 228, 246, 246, 285, 289, 319, 319, 324, 324, 335, 364, 364, 382, 394, 394, 443, 443, 460, 461, 469, 469, 506, 531, 531, 564, 564, 579, 583, 620, 620, 655, 656, 656, 661], "ζ = 1/4*": [-176, -176, 26, 26, 37, 69, 73, 73, 107, 107, 118, 123, 123, 126, 135, 135, 196, 199, 212, 212, 231, 240, 240, 265, 306, 319, 319, 323, 323, 332, 367, 367, 388, 388, 390, 435, 449, 449, 467, 467, 482, 504, 534, 534, 556, 556, 581, 584, 628, 628, 652, 652, 655, 660], "ζ = 1/2": [-78, -78, -78, -78, 61, 61, 61, 61, 64, 64, 120, 120, 122, 122, 122, 122, 198, 198, 227, 227, 227, 227, 244, 244, 321, 321, 321, 321, 322, 322, 377, 377, 377, 377, 409, 409, 459, 459, 459, 459, 497, 497, 543, 543, 543, 543, 583, 583, 642, 642, 642, 642, 657, 657]}}, "density_of_states": {"bin_width_cm-1": 40, "percent_of_modes": [1, 6, 8, 8, 6, 6, 5, 9, 5, 8, 2, 8, 3, 6, 5, 4, 7], "percent_imaginary": 4.1}, "mean_frequency_cm-1": null, "zero_point_energy_meV_per_atom": null, "vibrational_entropy_J_per_K_mol_atoms": null, "isochoric_heat_capacity_J_per_K_mol_atoms": null}, "structure": {"cell": {"a": 5.146, "c": 9.828}, "sites": [["Bi", "2b", 0, 0, 0], ["Ni", "2c", "1/3", "2/3", 0.25], ["Te", "2d", "2/3", "1/3", 0.25], ["O", "12i", 0.0077, 0.3698, 0.6408]], "relaxed_in": "r²SCAN+U (U = 2.4 eV on Ni)", "starting_structure": "a calculated one from the Alexandria database"}, "ground_state": {"method": "r²SCAN+U", "program": "our DFT code", "energy_above_hull_meV_per_atom": 8, "magnetic_order": "ferromagnetic"}, "notes_on_the_results": {"notes": ["The imaginary modes weren't calculated again with more k-points, although too few can make one where the bands are steep.", "There are imaginary modes at 7 of the 8 wavevectors that were calculated. The lowest calculated mode is 207i cm⁻¹ at Γ. It has 84% of its kinetic energy on O. O moves furthest. So the crystal, as calculated, would distort at 0 K, unless zero-point motion prevents it. Heat can make such a structure stable, which harmonic phonons can't show.", "The sums over the modes don't count as values, since they need every mode to be real. With every imaginary mode, which is 4.1% of all, taken as a real one of the same size, the sums over the zone give a mean frequency of 329 cm⁻¹, a zero-point energy of 61.1 meV per atom, and at 298 K an entropy of 22.4 and a heat capacity of 19.6 J/(K·mol of atoms). The lowest gap in the spectrum runs from 506 to 527 cm⁻¹.", "It's calculated as a metal, without LO–TO splitting, so if the real crystal has a gap, the top of each band of modes may be too low.", "The forces are those of its calculated ferromagnetic order at 0 K.", "The remaining notes are on the crystal's structure and ground state.", "The crystal comes out as a metal with its U, which suits insulators: a U favours moments, and an order of charges or orbitals that would open a gap can be missed."]}, "run_times": {"this_property": ["Our DFT code, r²SCAN+U single point, 105 runs (spin-polarised): from 26 s (18 atoms, 256 k-points) to 16 min (72 atoms, 64 k-points) on 16 vCPUs, summing to 11 h.", "phonopy, phonon spectrum and thermal properties from given force constants (18 atoms): 2 s on 4 vCPUs (AMD EPYC).", "phonopy, phonon density of states from given force constants (18 atoms): 2 s on 4 vCPUs (AMD EPYC).", "phonopy, phonon dispersion from given force constants (18 atoms): 1 s on 4 vCPUs (AMD EPYC).", "Together these used 173 vCPU-hours."]}}